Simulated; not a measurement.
{"formula": "Ca2Mn(BO3)2", "space_group": "C2/m", "property": "band gap and magnetic moments under pressure", "method": {"name": "r²SCAN+U (U = 1.7 eV on Mn), from cells of slightly less and more volume with the shape and atoms relaxed, at 0 K", "program": "dft", "known_error": "In our tests of r²SCAN on nine mostly stiff crystals without moments, the gap's dE/d ln V was on average 1.0 eV from the measured one and its dE/dP 7 meV per GPa, though a soft crystal's error per GPa can be many times that, and those tests say nothing of a magnet's slopes."}, "notes": ["The remaining notes are on the crystal's structure and ground state.", "In our tests on oxides of divalent Mn or Ni, the gap in r²SCAN with a U was mostly too narrow, by up to 1.8 eV.", "r²SCAN+U can choose the wrong magnetic order, or give one to a crystal that really has none."], "caution": "Some of these results are doubtful; see the notes after them.", "values": {"gap_slope_with_pressure_meV_per_GPa": null, "gap_slope_with_log_volume_eV": null, "least_direct_gap_slope_with_log_volume_eV": null, "log_moment_slope_with_log_volume": null, "hydrostatic_bulk_modulus_GPa": null}, "structure": {"cell": {"a": 8.79, "b": 5.103, "c": 6.009, "beta": 118.14}, "sites": [["Ca", "4i", 0.2035, 0, 0.6822], ["Mn", "2a", 0, 0, 0], ["B", "4i", 0.4541, 0, 0.2471], ["O", "4i", 0.2789, 0, 0.1333], ["O", "8j", 0.0476, 0.2686, 0.3013]], "relaxed_in": "r²SCAN+U (U = 1.7 eV on Mn)", "starting_structure": "a calculated one from the Open Quantum Materials Database"}, "ground_state": {"method": "r²SCAN+U", "program": "dft", "energy_above_hull_meV_per_atom": 24, "band_gap_eV": 3.62, "magnetic_order": "antiferromagnetic"}, "notes_on_the_results": {"notes": ["Under pressure the cell has a strain that costs next to nothing, so no slope is given.", "Its elastic constants didn't settle whether the structure is mechanically stable, and these results are for it with its symmetry kept."]}, "run_times": {"this_property": ["r²SCAN+U relaxation in a fixed cell, 7 runs (22 atoms, 160 k-points, spin-polarised): from 38 s (3 steps) to 72 s (5 steps) on 16 vCPUs (Intel Xeon), summing to 7.1 min."]}}